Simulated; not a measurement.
{"formula": "Ca12Pd6Sn", "space_group": "Im-3", "property": "plasma frequency and Fermi velocity", "method": {"name": "r²SCAN", "program": "The DFT code and BoltzTraP2 26.3.1", "known_error": "In our tests on 28 metals, its plasma frequencies missed the measured ones by 13% in the median and were mostly too high, most of all in the magnets Fe and FeSn, at 1.7 and 2.6 times the measured."}, "notes": ["BoltzTraP2 interpolated the bands from 159 irreducible k-points. The sums over the Fermi surface are at 300 K, without spin–orbit coupling. The plasma frequency is Drude's, unscreened. All electrons are taken to have one mean free path λ, which isn't calculated. Correlations that make electrons heavier are left out.", "These are the figures of the magnetic order that is given, and can change much with that order."], "caution": "The crystal's structure or ground state is in some doubt; see the notes after the results.", "values": {"plasma_frequency_eV": 2.16, "rms_fermi_velocity_1e5_m_per_s": 3.92, "resistivity_times_mean_free_path_1e-16_ohm_m2": 44.9, "spin_polarisation_of_current_percent": -14}, "structure": {"cell": {"a": 10.241}, "sites": [["Ca", "24g", 0, 0.1804, 0.3037], ["Pd", "12e", 0.1295, 0, 0.5], ["Sn", "2a", 0, 0, 0]], "relaxed_in": "r²SCAN", "starting_structure": "a calculated one from the Alexandria database"}, "ground_state": {"method": "r²SCAN", "program": "dft", "energy_above_hull_meV_per_atom": 82, "magnetic_order": "ferromagnetic"}, "notes_on_the_results": {"notes": ["The mean plasma frequency is 1.41 eV for the majority spin and 1.63 eV for the minority spin, which add in squares. In these sums the two spins have 0.14 and 0.19 states per eV and atom, with root-mean-square velocities of 3.99 and 3.86 × 10⁵ m/s. With one relaxation time, the current's spin polarisation is 14%, in favour of the minority spin.", "The remaining notes are on the crystal's structure and ground state.", "DFT often gives a metal weak moments that the real one lacks, so this one's may not be real."]}, "run_times": {"this_property": ["r²SCAN single point with band energies, 7 runs (19 atoms, 6×6×6 k-mesh, spin-polarised): from 62 s (bands at 35 k-points) to 3.2 min (bands at 320 k-points) on 16 vCPUs, summing to 14 min.", "BoltzTraP2, band interpolation and Boltzmann transport, 4 runs (19 atoms): from 3 s (16 bands, 35 irreducible k-points) to 5 s (16 bands, 76 irreducible k-points) on 4 vCPUs (Intel Xeon), summing to 16 s.", "Together these used 3.7 vCPU-hours."]}}